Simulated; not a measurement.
{"formula": "Gd4ReBr4", "space_group": "P4/ncc", "property": "effective masses", "method": {"name": "r²SCAN+rVV10 without spin–orbit coupling or phonons, as the bare bands' conductivity masses, averaged over each edge's carriers at 300 K", "program": "The DFT code and BoltzTraP2 26.3.1", "known_error": "We have no test on magnets, whose masses depend strongly on the functional."}, "notes": ["A carrier's mass is the harmonic mean over directions.", "The distance to the next band is the least at one k-point, among the states within 0.1 eV of the edge.", "A density-of-states mass is that of one band with both spins which would hold as many carriers.", "Spin–orbit coupling on its heavy atoms can change the masses markedly.", "Spin–orbit coupling splits a degenerate valence top, and can make the holes' density-of-states mass lighter.", "The moments are held in their order, which a real crystal may have lost at 300 K. Another order, even of nearly the same energy, can halve or double a heavy mass.", "Coordinates of k are in the reciprocal axes of the conventional cell.", "The remaining notes are on the crystal's structure and ground state.", "The ground state's band edges weren't searched for again with spin–orbit coupling, so its gap with that may be too wide. The ground state's two gaps alone don't show whether spin–orbit coupling has inverted the bands.", "Without a U, the gap in r²SCAN+rVV10 of a compound with moments on an open d shell can be several times too narrow.", "The magnetic orders were compared without spin–orbit coupling, which is strong on Re, and can change which is lowest.", "r²SCAN+rVV10 can choose the wrong magnetic order, or give one to a crystal that really has none."], "caution": "Some of these results are doubtful; see the notes after them.", "values": {"electron_mass_mₑ": 1.6, "electron_masses_by_direction_mₑ": {"in the ab plane": 14, "along c": 0.59}, "electron_density_of_states_mass_mₑ": 5.1, "effective_density_of_conduction_states_at_300_K_per_cm3": 2.9e+20, "conduction_bottom_at": "R", "distance_to_the_next_conduction_band_of_its_spin_eV": 0.0, "distance_to_the_conduction_bottom_of_the_other_spin_eV": 0.45, "hole_mass_mₑ": 1.6, "hole_masses_by_direction_mₑ": {"in the ab plane": 5.5, "along c": 0.64}, "hole_density_of_states_mass_mₑ": 3.8, "effective_density_of_valence_states_at_300_K_per_cm3": 1.8e+20, "valence_top_at": "near k = (0.02, 0.02, 0.41)", "distance_to_the_next_valence_band_of_its_spin_eV": 0.0, "distance_to_the_valence_top_of_the_other_spin_eV": 0.28}, "structure": {"origin_choice": 2, "cell": {"a": 12.645, "c": 6.597}, "sites": [["Gd", "16g", 0.0743, 0.674, 0.0103], ["Re", "4a", 0.75, 0.25, 0.25], ["Br", "16g", 0.0541, 0.1373, 0.0915]], "relaxed_in": "r²SCAN+rVV10", "starting_structure": "a calculated one from the Open Quantum Materials Database"}, "ground_state": {"method": "r²SCAN+rVV10", "program": "dft", "energy_above_hull_meV_per_atom": 0, "magnetic_order": "ferrimagnetic", "kind_of_order_is_decided_in_this_method": false}, "notes_on_the_results": {"notes": ["Four bands of one spin meet at the conduction bottom, to within 5 meV.", "Two bands of one spin meet at the valence top, to within 5 meV.", "The gap of these bands, 0.25 eV, is well under HSE06's, 0.51, so their edges may be other states than the real ones, or have other shapes.", "The remaining notes are on the crystal's structure and ground state.", "The magnetic order is undecided, since the lowest states are too close to rank with confidence."]}, "run_times": {"this_property": ["r²SCAN+rVV10 single point with band energies, 13 runs (36 atoms, 54 k-points, spin-polarised): from 61 s (bands at 15 k-points) to 9.4 min (bands at 108 k-points) on 16 vCPUs, summing to 45 min.", "BoltzTraP2, band interpolation and Boltzmann transport (36 atoms, 21 bands, 405 irreducible k-points): 8 s on 4 vCPUs (AMD EPYC).", "Together these used 12 vCPU-hours."]}}